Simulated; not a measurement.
{"formula": "GaSnF4", "space_group": "C2/m", "property": "Seebeck coefficient against doping and temperature", "of": {"carriers": "holes"}, "method": {"name": "Boltzmann equation at a constant relaxation time, on HSE06's bands with spin–orbit coupling, as our own script fitted them to its levels and r²SCAN's", "program": "The DFT code and BoltzTraP2 26.3.1", "known_error": "In our only tests with gaps over 1 eV in r²SCAN, on three oxides and TiCoSb, whose gaps reach 2.2 eV, it fell short of all 14 measured coefficients, typically by a third."}, "notes": ["BoltzTraP2 interpolated the bands from 350 k-points that symmetry leaves distinct, and misses further points near the edges by about 1 meV.", "Each mass is that of one parabolic band with as many holes and the same conductivity or Seebeck coefficient.", "While one sign of carrier conducts, the coefficient depends on how the relaxation time changes with energy, and not on its length. The second set of values has scattering in proportion to the density of states, which in doped crystals missed measurements by more, nearly always falling short, and sometimes had the wrong sign.", "Doping only moves the Fermi level in the static crystal's bands, which is crude at 10²¹ per cm³. Phonon drag and polarons are left out, and whether the crystal can be so doped or so heated isn't calculated.", "The remaining notes are on the crystal's structure and ground state.", "The gap of a halide in r²SCAN is typically 25 to 35% too narrow, by our tests."], "caution": "Some of these results are doubtful; see the notes after them.", "values": {"net_doping_per_cm3": [1e+18, 1e+19, 1e+20, 1e+21], "seebeck_coefficient_microvolt_per_K": {"300 K": [733, 534, 335, 129], "600 K": [776, 577, 378, 177], "900 K": [806, 608, 409, 210]}, "seebeck_coefficient_with_scattering_by_density_of_states_microvolt_per_K": {"300 K": [758, 559, 360, 150], "600 K": [781, 583, 384, 176], "900 K": [801, 603, 404, 201]}, "seebeck_coefficient_by_axis_microvolt_per_K": {"best conducting": {"300 K": [728, 529, 330, 120], "600 K": [754, 556, 356, 149], "900 K": [772, 574, 375, 171]}, "second": {"300 K": [748, 550, 352, 152], "600 K": [816, 618, 419, 222], "900 K": [848, 650, 451, 251]}, "third": {"300 K": [733, 534, 336, 146], "600 K": [839, 641, 444, 254], "900 K": [900, 702, 504, 307]}}, "conductivity_over_relaxation_time_1e18_per_ohm_m_s": {"300 K": [0.0086, 0.086, 0.86, 8.4], "600 K": [0.0081, 0.081, 0.81, 7.9], "900 K": [0.0077, 0.077, 0.76, 7.5]}, "conductivity_over_relaxation_time_by_axis_1e18_per_ohm_m_s": {"best conducting": {"300 K": [0.019, 0.19, 1.9, 18], "600 K": [0.016, 0.16, 1.6, 15], "900 K": [0.013, 0.13, 1.3, 12]}, "second": {"300 K": [0.0064, 0.064, 0.64, 6.6], "600 K": [0.0076, 0.076, 0.76, 8.1], "900 K": [0.0087, 0.087, 0.88, 9.3]}, "third": {"300 K": [0.00056, 0.0056, 0.055, 0.52], "600 K": [0.00066, 0.0066, 0.066, 0.71], "900 K": [0.00091, 0.0091, 0.092, 1.0]}}, "fermi_level_below_the_valence_band_top_eV": {"300 K": [-0.17, -0.11, -0.05, 0.03], "600 K": [-0.38, -0.26, -0.14, 0.0], "900 K": [-0.59, -0.41, -0.23, -0.03]}, "conductivity_mass_in_electron_masses": {"300 K": [3.3, 3.3, 3.3, 3.4], "600 K": [3.5, 3.5, 3.5, 3.6], "900 K": [3.7, 3.7, 3.7, 3.8]}, "seebeck_mass_in_electron_masses": {"300 K": [6.4, 6.4, 6.3, 5.0], "600 K": [4.4, 4.4, 4.4, 3.9], "900 K": [3.8, 3.8, 3.7, 3.5]}, "highest_power_factor_over_relaxation_time_1e10_W_per_m_K2_s": {"300 K": 16, "600 K": 25, "900 K": 33}, "doping_at_that_power_factor_per_cm3": {"300 K": 5e+20, "600 K": 1e+21, "900 K": 1e+21}, "seebeck_coefficient_at_that_power_factor_microvolt_per_K": {"300 K": 186, "600 K": 180, "900 K": 210}, "gap_of_these_bands_eV": 4.46}, "structure": {"cell": {"a": 14.558, "b": 4.039, "c": 7.294, "beta": 116.92}, "sites": [["Ga", "4i", 0.0115, 0, 0.1753], ["Sn", "4i", 0.2409, 0, 0.764], ["F", "4i", 0.0876, 0, 0.7271], ["F", "4i", 0.1388, 0, 0.4056], ["F", "4i", 0.2751, 0, 0.1202], ["F", "4i", 0.4887, 0, 0.7911]], "relaxed_in": "r²SCAN", "starting_structure": "a calculated one from the Alexandria database"}, "ground_state": {"method": "r²SCAN", "program": "dft", "energy_above_hull_meV_per_atom": 126, "magnetic_order": "none"}, "notes_on_the_results": {"notes": ["The bands are r²SCAN's, corrected by a fit to HSE06's own levels at 42 k-points. Near the edges the fit misses a point that is left out of it by about 2 meV, on average.", "The bands have a gap of 4.46 eV, against a gap of 3.73 eV in r²SCAN with spin–orbit coupling.", "Within 0.3 eV of their top, the valence bands have maxima at the zone-boundary point k = (0.5, 0.5, 0) (one valley) and at a point near k = (0.01, 0.26, 0) (2 valleys, 0.26 eV lower). Here k is in the reciprocal axes of the conventional cell. Valleys with a barrier of under 15 meV between them count as one.", "The values without an axis are for grains of all orientations side by side. In so low a symmetry the axes are the conductivity's principal ones, which are found anew at each doping and temperature. It can conduct under 5% as well along the third as it does at best, so the coefficient there is of little use.", "The highest power factor is sought among the dopings of 10¹⁷ to 10²¹ per cm³ that give the coefficient the carriers' own sign, and leave the Fermi level within 0.5 eV of the gap. At 900 K it is still rising at one of those limits."]}, "run_times": {"this_property": ["r²SCAN+SOC single point with band energies, 7 runs (12 atoms, 48 k-points): from 9 s (bands at 36 k-points) to 33 s (bands at 99 k-points) on 16 vCPUs (Intel Xeon), summing to 2.2 min.", "Gaussian-process model of a hybrid's correction to the bands, 3 runs: 1 to 2 s each on 4 vCPUs (Intel Xeon), summing to 5 s.", "HSE06+SOC single point with band energies, 2 runs (12 atoms, 30 k-points, light settings): 78 s (bands at 12 k-points) and 2.2 min (bands at 18 k-points) on 16 vCPUs (Intel Xeon).", "BoltzTraP2, band interpolation and Boltzmann transport (12 atoms, 5 bands, 350 irreducible k-points): 5 s on 4 vCPUs (Intel Xeon).", "BoltzTraP2, band interpolation and search for valleys (12 atoms, 5 bands, 350 irreducible k-points): 4 s on 4 vCPUs (Intel Xeon).", "Together these used 93 vCPU-minutes."]}}